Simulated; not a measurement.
{"formula": "CaFeSn3", "space_group": "I4mm", "property": "optical response and colour of a metal", "method": {"name": "r²SCAN", "program": "dft", "known_error": "In our tests on 21 metals, its reflectance near 633 nm missed the measured one by 4 percentage points in the median, but by 19 to 28 in copper, TiN and AuAl₂, and in an earlier test by 38 in VN."}, "notes": ["The spectrum is that of independent particles, without local fields or spin–orbit coupling. The free electrons' damping isn't calculated, but taken as 0.1 eV. The transitions between bands are smeared by 0.1 eV, and their lifetimes, which would smooth peaks and dips, are left out.", "A reflectance is a flat surface's at normal incidence, and the colour is that of its mirror reflection in daylight. They and ε are means over polarisations. The film is free-standing and has that mean ε, and the sunlight is AM1.5G. The sphere is far smaller than the wavelength, and a value for a range is a mean over photon energy.", "These are the figures of the magnetic order that is given, and can change much with that order. The plasma energy and colour can be far off if the moments are false.", "The lowest plasmon is taken as the first energy at which ε₁ rises through zero with an ε₂ under 2, or under 5 if that zero is sharp. The strongest peak of energy loss can lie far higher. Over 8 eV ε₁ often grazes zero, so the plasmon can be many eV wide, and another zero could have counted. Its energy hasn't been tested against measurement.", "The remaining notes are on the crystal's structure and ground state.", "r²SCAN puts the magnetic metals Cr, Fe and Co too low in energy beside many of their compounds, so one that has been made can seem unstable, most of all where that element is among its competing phases. r²SCAN puts grey tin, the reference for Sn, about 0.1 eV per atom too far below white tin, the metal (against the real difference in Mehl et al., arXiv:2010.07168). So a metal's formation energy can be about 0.1 eV too high for each Sn atom, as our fit to measured intermetallics also finds, with a wide scatter. That changes its energy above the hull only where elemental Sn is a competing phase.", "r²SCAN can give a metal moments that are too large, or that the real one lacks, and can choose the wrong order."], "values": {"unscreened_plasma_energy_of_free_electrons_eV": 3.57, "least_unscreened_plasma_energy_over_polarisations_eV": 3.37, "polarisation_of_plasmon_and_onset": "none, as they are those of the mean ε", "lowest_plasmon_eV": 13.37, "interband_onset_eV": null, "reflectance_percent": {"450 nm": 58, "550 nm": 58, "633 nm": 57, "650 nm": 56}, "permittivity_at_633_nm": {"ε1": 0.1, "ε2": 26}, "interband_ε2": {"0.5 eV": 78, "0.75 eV": 53, "1 eV": 28, "1.25 eV": 24, "1.5 eV": 27, "2 eV": 25, "3 eV": 13, "5 eV": 7.0}, "colour_CIELAB": {"L*": 80, "a*": 1, "b*": 1, "C*": 1}, "sunlight_absorbed_by_an_opaque_piece_percent": 41, "daylight_through_a_10_nm_film_percent": 21, "width_of_hyperbolic_range_eV": 0.0, "absorption_of_a_small_sphere_in_water_um2_per_um3": {"400 to 700 nm": 14, "700 to 1350 nm": 5.3}, "mean_interband_ε2_from_800_to_2500_nm": 39}, "structure": {"cell": {"a": 4.782, "c": 10.851}, "sites": [["Ca", "2a", 0, 0, 0], ["Fe", "2a", 0, 0, 0.3224], ["Sn", "2a", 0, 0, 0.551], ["Sn", "4b", 0, 0.5, 0.2417]], "relaxed_in": "r²SCAN", "starting_structure": "a guess, made by putting other elements into a known structure and scaling its cell"}, "ground_state": {"method": "r²SCAN", "program": "dft", "energy_above_hull_meV_per_atom": 213, "magnetic_order": "ferromagnetic"}, "notes_on_the_results": {"notes": ["The free electrons' plasma energy is 3.57 eV (3.7 across c and 3.4 along c). The mean ε₁ first rises through zero at 1.19 eV, but with an ε₂ of 24 that is too damped to count as a plasmon. The lowest zero that is sharp, or has little loss, is the plasmon at 13.37 eV.", "Up to 8 eV, the mean ε₂ of the transitions between bands has a local peak of 79 at 0.5 eV. It is already over 1 at 0.3 eV, the lowest energy that is looked at, so no onset is given. A clear window, in which it stays under 1 just above the plasmon, is looked for only where the plasmon lies under 5 eV.", "At 633 nm, by axis, ε is 2.7 + 24i across c and −5.0 + 29i along c. Depending on the polarisation, it reflects 55% across c and 63% along c, a contrast of 8 points.", "The absorption of a small sphere of it in water has no strong, clear peak between 0.5 and 5 eV, but rises to 71 μm² per μm³ by 5 eV. The sphere's plasmon needs ε₁ near −3.5 and a small ε₂.", "From 1.54 eV to 2.06 eV, ε₁ is negative for one polarisation and positive for another, and that is the widest of several such stretches. But to count as hyperbolic it has to be larger in size than ε₂ in both, and no such range is 0.05 eV wide. Within that stretch it comes nearest at 1.93 eV, where ε is 3.1 + 23i across c and −3.9 + 30i along c."]}, "run_times": {"this_property": ["r²SCAN single point with independent-particle optics (5 atoms, 864 k-points, 81 bands, k·p interpolation between the k-points, spin-polarised): 2.7 min on 4 vCPUs (AMD EPYC)."]}}